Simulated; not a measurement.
{"material": "NiBi₂ on ZnO(10-10)", "family": "contacts to zinc oxide and gallium oxide", "design": {"semiconductor": "ZnO", "face": "(10-10)", "contact": "NiBi2"}, "name": "NiBi₂ on ZnO(10-10)", "semiconductor": "ZnO", "semiconductor_face": "(10-10)", "contact": "NiBi2", "contact_structure": "relaxed from COD 4003075", "contact_space_group": "C2/m", "spin": "none, so any magnetic order is left out", "terminating_element": null, "segregated_element": null, "method": "Periodic cells of alternating semiconductor and contact, each with two interfaces and its own orientation of the contact, which takes the strain. The learned potential PET-MAD chose each cell's endings and arrangement. Our DFT code then relaxed all but the semiconductor's middle in r²SCAN (PAW, 480 eV). A barrier joins r²SCAN's Fermi level to the bulk's HSE06 band edges through the electrostatic potential in that middle, with spin–orbit coupling in the valence edge. It and the interface energy are means of the cell's two interfaces. The interface energy is against the bulk semiconductor and the strained contact, whose strain energy is the learned potential's, at the chemical potentials given, which are in the middle of any range that is left free, and against the pure element for any added atoms. That with no reservoir has each cell at the potentials that favour it least, of those that the two crystals allow. A relaxation has settled once its forces are under 0.12 eV/Å and the next step promises under 0.03 eV, or once they are under 0.35 eV/Å and two steps have gained under 0.03 eV.", "check_against_measurements": {"summary": "This method failed its comparison with measurements on such contacts. Against published electron barriers of 28 contacts on ZnO and β-Ga₂O₃, it was 0.57 eV off (root mean square), and 0.28 eV too low on average. The difference between two contacts was 0.75 eV off, which is worse than the 0.25 eV of predicting none, as it makes barriers vary with the metal far more than measured ones do. Compounds and interface energies are unchecked. That comparison came before the search was made to favour stoichiometric faces, and a rerun of most of its cases was still worse than predicting none. The calculated gaps of ZnO and β-Ga₂O₃ are only 2.50 and 4.19 eV, against a measured 3.35 (as quoted in Allen's thesis, University of Canterbury, 2008) and 4.88 (as quoted by Mock et al., Physical Review B 96, 245205, 2017), so hole barriers are probably too low. So these values are this method's, and aren't known to be a real contact's.", "properties": {}}, "notes": ["every interface is clean and at 0 K; the search lets the outer 3 to 4 Å of each crystal mix, which for a reactive metal can take up most or all of the contact, as that may be only 11 Å thick", "the search is short and can miss the lowest arrangement, and the barriers have no image lowering or band bending", "the k-mesh is shifted to leave out the zone's centre, so states at a band's very edge aren't sampled; a negative barrier means that the Fermi level lies in the band, and its size is rough", "VASP supplied the band edges' small steps from the k-mesh to the true extrema, and the spin–orbit shift", "in choosing the cells, any more or less O than a stoichiometric face has was priced at whichever end of the semiconductor's range of chemical potentials favours it least"], "caution": "Some of these results are doubtful; see the notes after them.", "electron_barrier_eV": 0.15, "hole_barrier_eV": 2.35, "hse06_band_gap_eV": 2.5, "interface_energy_J_per_m2": 1.03, "interface_energy_with_no_reservoir_J_per_m2": 1.03, "values_are": "means over the cells", "cells_without_a_result": 0, "barrier_standard_error_eV": 0.16, "barrier_standard_error_is": "from the 0.27 eV by which such a contact's cells usually scatter", "chemical_potentials_against_the_elements_eV": {"Zn": -1.64, "O": -1.64, "Ni": 0.02, "Bi": 0.02}, "cells": [{"contact_face": "(20-1)", "contact_strains_percent": [5.8, 1.2], "area_angstrom2": 67.7, "formula": "Bi28Ni12O64Zn64", "electron_barrier_eV": 0.14, "hole_barrier_eV": 2.36, "interface_energy_J_per_m2": 1.01, "rough_electron_barriers_at_the_semiconductors_upper_and_lower_faces_from_the_field_in_its_middle_eV": [0.06, 0.22], "k_mesh": [4, 4, 1], "largest_force_eV_per_angstrom": 0.1, "relaxation_settled": true, "thickest_mixed_layer_angstrom": 0.0, "contact_atoms": 40, "contact_atoms_over_3.6_angstrom_from_the_semiconductors": 32, "structure_from_the_learned_potential": {"lattice_angstrom": [[6.478, 5.226, 0.0], [-6.478, 5.226, 0.0], [-1.536, -0.533, 38.808]], "species": ["Bi", "Ni", "Ni", "Bi", "Ni", "Ni", "Bi", "Bi", "Bi", "Bi", "Bi", "Bi", "O", "Zn", "O", "O", "O", "Zn", "Zn", "Zn", "Zn", "Zn", "Zn", "O", "O", "Zn", "O", "O", "O", "O", "O", "O", "Zn", "Zn", "Zn", "Zn", "O", "O", "O", "O", "Zn", "Zn", "Zn", "Zn", "Zn", "O", "Zn", "O", "Zn", "O", "Zn", "O", "Zn", "O", "Zn", "O", "Zn", "O", "Zn", "O", "Zn", "O", "Zn", "O", "Zn", "O", "Zn", "O", "Zn", "O", "Zn", "O", "Zn", "O", "Zn", "O", "Zn", "O", "Zn", "O", "Zn", "O", "Zn", "O", "Zn", "O", "Zn", "O", "Zn", "O", "Zn", "O", "Zn", "O", "Zn", "O", "Zn", "O", "Zn", "O", "Zn", "O", "Zn", "O", "Zn", "O", "Zn", "O", "Zn", "Zn", "Zn", "Zn", "O", "O", "O", "O", "Zn", "Zn", "Zn", "Zn", "O", "O", "O", "O", "Zn", "Zn", "O", "O", "O", "O", "Zn", "Zn", "Zn", "Zn", "Zn", "O", "O", "Zn", "O", "O", "Bi", "Bi", "Bi", "Bi", "Bi", "Ni", "Bi", "Ni", "Bi", "Ni", "Ni", "Bi", "Bi", "Bi", "Bi", "Bi", "Ni", "Ni", "Bi", "Bi", "Ni", "Ni", "Bi", "Bi", "Bi", "Bi", "Bi", "Bi"], "cartesian_positions_angstrom": [[-0.014, 6.828, -15.588], [1.522, 2.134, -15.536], [-1.75, 4.716, -15.458], [3.212, 4.257, -15.272], [-2.514, 7.049, -14.417], [0.651, 4.417, -14.389], [-0.966, 2.236, -14.365], [-4.317, 4.977, -14.341], [1.746, 6.358, -12.834], [-1.376, 5.186, -12.813], [-0.83, 8.349, -12.801], [1.842, 2.575, -12.759], [-1.6, 8.449, -10.336], [1.58, 5.169, -10.275], [1.603, 8.418, -10.282], [-1.619, 3.159, -10.2], [1.621, 3.253, -10.184], [-4.844, 5.031, -9.987], [-1.624, 5.013, -9.948], [4.841, 5.076, -9.9], [3.219, 7.791, -9.406], [-3.23, 7.838, -9.384], [0.012, 7.792, -9.378], [-3.241, 5.86, -9.333], [0.016, 0.606, -9.326], [0.009, 2.597, -9.356], [3.197, 5.813, -9.324], [-0.008, 5.83, -9.302], [-0.008, 8.46, -7.5], [3.26, 3.22, -7.49], [-3.252, 3.228, -7.496], [0.003, 3.212, -7.454], [3.207, 5.193, -7.41], [0.015, 5.182, -7.407], [-3.235, 5.195, -7.401], [0.001, 10.43, -7.387], [4.843, 5.846, -6.542], [-1.614, 5.846, -6.532], [-4.852, 5.852, -6.53], [1.612, 5.859, -6.516], [-1.636, 2.608, -6.549], [1.614, 7.838, -6.547], [1.634, 2.611, -6.54], [-1.61, 7.826, -6.535], [1.619, 5.223, -4.641], [1.623, 3.245, -4.677], [-1.619, 5.22, -4.648], [-1.622, 3.241, -4.68], [4.856, 5.228, -4.652], [-1.618, 8.473, -4.679], [-4.858, 5.224, -4.643], [1.618, 8.472, -4.682], [0.0, 2.62, -3.74], [0.0, 0.64, -3.74], [-3.239, 2.62, -3.74], [3.239, 5.866, -3.74], [3.239, 2.62, -3.74], [-3.239, 5.866, -3.74], [0.0, 7.846, -3.74], [0.0, 5.866, -3.74], [3.239, 5.233, -1.87], [3.239, 3.253, -1.87], [0.0, 5.233, -1.87], [0.0, 3.253, -1.87], [0.0, 0.008, -1.87], [0.0, 8.479, -1.87], [-3.239, 5.233, -1.87], [-3.239, 3.253, -1.87], [1.619, 2.62, -0.935], [-4.858, 5.866, -0.935], [-1.619, 2.62, -0.935], [4.858, 5.866, -0.935], [-1.619, 7.846, -0.935], [-1.619, 5.866, -0.935], [1.619, 7.846, -0.935], [1.619, 5.866, -0.935], [4.858, 5.233, 0.935], [-1.619, 8.479, 0.935], [1.619, 5.233, 0.935], [1.619, 3.253, 0.935], [-4.858, 5.233, 0.935], [1.619, 8.479, 0.935], [-1.619, 5.233, 0.935], [-1.619, 3.253, 0.935], [3.239, 2.62, 1.87], [-3.239, 5.866, 1.87], [0.0, 2.62, 1.87], [0.0, 0.64, 1.87], [0.0, 7.846, 1.87], [0.0, 5.866, 1.87], [-3.239, 2.62, 1.87], [3.239, 5.866, 1.87], [0.0, 0.008, 3.74], [0.0, 8.479, 3.74], [3.239, 5.233, 3.74], [3.239, 3.253, 3.74], [-3.239, 5.233, 3.74], [-3.239, 3.253, 3.74], [0.0, 5.233, 3.74], [0.0, 3.253, 3.74], [-1.619, 7.842, 4.649], [-1.621, 5.864, 4.679], [1.617, 2.617, 4.648], [-4.858, 5.864, 4.671], [1.622, 7.835, 4.643], [1.62, 5.858, 4.677], [-1.619, 2.611, 4.648], [4.859, 5.856, 4.687], [-4.864, 5.219, 6.522], [1.625, 5.225, 6.54], [-1.624, 5.23, 6.54], [4.856, 5.228, 6.554], [-1.624, 3.25, 6.527], [1.639, 8.465, 6.528], [1.595, 3.242, 6.534], [-1.619, 8.466, 6.544], [-3.26, 7.827, 7.389], [0.02, 7.819, 7.387], [3.255, 7.798, 7.418], [-0.025, 2.587, 7.423], [0.002, 5.851, 7.469], [-3.258, 5.855, 7.471], [0.014, 0.613, 7.487], [3.236, 5.829, 7.498], [-3.256, 5.18, 9.329], [0.024, 5.182, 9.353], [-3.245, 3.221, 9.324], [3.211, 3.241, 9.323], [0.04, 8.49, 9.324], [-0.038, 3.204, 9.337], [6.446, 5.246, 9.379], [3.253, 5.238, 9.426], [-1.606, 7.713, 9.863], [1.629, 7.632, 9.992], [1.598, 2.512, 10.058], [-1.625, 5.849, 10.117], [4.868, 5.844, 10.253], [-1.639, 2.516, 10.248], [1.602, 5.796, 10.275], [-4.847, 5.834, 10.328], [-4.962, 5.086, 12.635], [-1.963, 6.174, 12.741], [1.215, 3.61, 12.808], [-2.504, 2.856, 12.954], [4.107, 3.853, 14.302], [-4.092, 6.938, 14.353], [0.92, 6.463, 14.38], [-0.83, 4.372, 14.393], [-0.132, 1.884, 15.295], [1.588, 4.023, 15.45], [-1.648, 6.675, 15.483], [-3.36, 4.585, 15.553], [-0.159, 8.533, 17.134], [3.084, 5.963, 17.153], [-0.262, 5.011, 17.16], [2.933, 2.452, 17.15], [1.183, 6.893, 18.838], [4.403, 4.284, 18.818], [-3.614, 3.758, 18.872], [-0.371, 1.137, 18.786], [0.365, 9.197, 19.958], [3.613, 6.594, 19.967], [-1.328, 7.114, 19.924], [1.922, 4.51, 20.022], [-4.621, 5.848, 21.64], [-1.385, 3.189, 21.631], [1.706, 7.561, 21.671], [4.947, 4.923, 21.631]]}, "structure_relaxed_in_r2scan": {"lattice_angstrom": [[6.478, 5.226, 0.0], [-6.478, 5.226, 0.0], [-1.457, -0.48, 38.803]], "species": ["Bi", "Ni", "Ni", "Bi", "Ni", "Ni", "Bi", "Bi", "Bi", "Bi", "Bi", "Bi", "O", "Zn", "O", "O", "O", "Zn", "Zn", "Zn", "Zn", "Zn", "Zn", "O", "O", "Zn", "O", "O", "O", "O", "O", "O", "Zn", "Zn", "Zn", "Zn", "O", "O", "O", "O", "Zn", "Zn", "Zn", "Zn", "Zn", "O", "Zn", "O", "Zn", "O", "Zn", "O", "Zn", "O", "Zn", "O", "Zn", "O", "Zn", "O", "Zn", "O", "Zn", "O", "Zn", "O", "Zn", "O", "Zn", "O", "Zn", "O", "Zn", "O", "Zn", "O", "Zn", "O", "Zn", "O", "Zn", "O", "Zn", "O", "Zn", "O", "Zn", "O", "Zn", "O", "Zn", "O", "Zn", "O", "Zn", "O", "Zn", "O", "Zn", "O", "Zn", "O", "Zn", "O", "Zn", "O", "Zn", "O", "Zn", "Zn", "Zn", "Zn", "O", "O", "O", "O", "Zn", "Zn", "Zn", "Zn", "O", "O", "O", "O", "Zn", "Zn", "O", "O", "O", "O", "Zn", "Zn", "Zn", "Zn", "Zn", "O", "O", "Zn", "O", "O", "Bi", "Bi", "Bi", "Bi", "Bi", "Ni", "Bi", "Ni", "Bi", "Ni", "Ni", "Bi", "Bi", "Bi", "Bi", "Bi", "Ni", "Ni", "Bi", "Bi", "Ni", "Ni", "Bi", "Bi", "Bi", "Bi", "Bi", "Bi"], "cartesian_positions_angstrom": [[-0.048, 6.836, -15.646], [1.525, 2.151, -15.485], [-1.756, 4.66, -15.478], [3.202, 4.284, -15.269], [-2.53, 7.022, -14.521], [0.636, 4.424, -14.402], [-0.916, 2.216, -14.284], [-4.336, 4.954, -14.324], [1.775, 6.354, -12.848], [-1.378, 5.232, -12.843], [-0.866, 8.363, -12.91], [1.855, 2.518, -12.734], [-1.598, 8.484, -10.311], [1.593, 5.193, -10.318], [1.607, 8.452, -10.256], [-1.618, 3.169, -10.171], [1.631, 3.275, -10.174], [-4.833, 5.068, -10.024], [-1.613, 5.039, -10.0], [4.848, 5.108, -9.927], [3.214, 7.804, -9.41], [-3.216, 7.86, -9.392], [0.008, 7.806, -9.399], [-3.23, 5.875, -9.326], [0.026, 0.627, -9.327], [0.02, 2.621, -9.363], [3.202, 5.828, -9.314], [0.002, 5.842, -9.302], [-0.006, 8.469, -7.485], [3.26, 3.23, -7.469], [-3.252, 3.241, -7.472], [0.007, 3.226, -7.435], [3.207, 5.202, -7.431], [0.02, 5.194, -7.435], [-3.23, 5.207, -7.425], [0.005, 10.438, -7.412], [4.848, 5.853, -6.539], [-1.61, 5.851, -6.528], [-4.851, 5.856, -6.526], [1.615, 5.864, -6.511], [-1.633, 2.615, -6.557], [1.613, 7.845, -6.554], [1.636, 2.614, -6.546], [-1.606, 7.832, -6.542], [1.619, 5.223, -4.654], [1.623, 3.246, -4.665], [-1.618, 5.22, -4.663], [-1.621, 3.243, -4.668], [4.856, 5.228, -4.668], [-1.618, 8.475, -4.667], [-4.857, 5.224, -4.658], [1.617, 8.473, -4.669], [0.0, 2.62, -3.74], [0.0, 0.64, -3.74], [-3.239, 2.62, -3.74], [3.239, 5.866, -3.74], [3.239, 2.62, -3.74], [-3.239, 5.866, -3.74], [0.0, 7.846, -3.74], [0.0, 5.866, -3.74], [3.239, 5.233, -1.87], [3.239, 3.253, -1.87], [0.0, 5.233, -1.87], [0.0, 3.253, -1.87], [0.0, 0.008, -1.87], [0.0, 8.479, -1.87], [-3.239, 5.233, -1.87], [-3.239, 3.253, -1.87], [1.619, 2.62, -0.935], [-4.858, 5.866, -0.935], [-1.619, 2.62, -0.935], [4.858, 5.866, -0.935], [-1.619, 7.846, -0.935], [-1.619, 5.866, -0.935], [1.619, 7.846, -0.935], [1.619, 5.866, -0.935], [4.858, 5.233, 0.935], [-1.619, 8.479, 0.935], [1.619, 5.233, 0.935], [1.619, 3.253, 0.935], [-4.858, 5.233, 0.935], [1.619, 8.479, 0.935], [-1.619, 5.233, 0.935], [-1.619, 3.253, 0.935], [3.239, 2.62, 1.87], [-3.239, 5.866, 1.87], [0.0, 2.62, 1.87], [0.0, 0.64, 1.87], [0.0, 7.846, 1.87], [0.0, 5.866, 1.87], [-3.239, 2.62, 1.87], [3.239, 5.866, 1.87], [0.0, 0.008, 3.74], [0.0, 8.479, 3.74], [3.239, 5.233, 3.74], [3.239, 3.253, 3.74], [-3.239, 5.233, 3.74], [-3.239, 3.253, 3.74], [0.0, 5.233, 3.74], [0.0, 3.253, 3.74], [-1.619, 7.841, 4.664], [-1.621, 5.864, 4.669], [1.617, 2.615, 4.66], [-4.858, 5.864, 4.658], [1.622, 7.833, 4.656], [1.62, 5.858, 4.665], [-1.619, 2.61, 4.66], [4.859, 5.857, 4.676], [-4.859, 5.218, 6.527], [1.622, 5.228, 6.547], [-1.623, 5.233, 6.55], [4.855, 5.228, 6.561], [-1.623, 3.25, 6.522], [1.635, 8.465, 6.522], [1.597, 3.245, 6.527], [-1.619, 8.466, 6.542], [-3.264, 7.831, 7.413], [0.02, 7.821, 7.413], [3.257, 7.8, 7.436], [-0.023, 2.588, 7.442], [0.002, 5.855, 7.456], [-3.256, 5.861, 7.455], [0.015, 0.617, 7.462], [3.235, 5.834, 7.477], [-3.258, 5.189, 9.342], [0.019, 5.183, 9.368], [-3.24, 3.23, 9.31], [3.205, 3.243, 9.32], [0.042, 8.488, 9.324], [-0.031, 3.207, 9.328], [6.464, 5.251, 9.38], [3.247, 5.24, 9.441], [-1.61, 7.736, 9.912], [1.642, 7.658, 10.028], [1.595, 2.517, 10.106], [-1.626, 5.863, 10.109], [4.873, 5.85, 10.214], [-1.632, 2.527, 10.266], [1.599, 5.813, 10.257], [-4.847, 5.834, 10.302], [-4.966, 5.111, 12.706], [-1.992, 6.212, 12.757], [1.23, 3.595, 12.815], [-2.468, 2.857, 12.925], [4.046, 3.873, 14.293], [-4.104, 6.928, 14.488], [0.907, 6.471, 14.368], [-0.844, 4.395, 14.402], [-0.176, 1.855, 15.338], [1.531, 3.995, 15.44], [-1.652, 6.693, 15.502], [-3.366, 4.562, 15.561], [-0.17, 8.501, 17.134], [3.067, 5.911, 17.153], [-0.259, 5.048, 17.174], [2.905, 2.45, 17.19], [1.19, 6.891, 18.88], [4.43, 4.302, 18.891], [-3.631, 3.789, 18.848], [-0.368, 1.149, 18.761], [0.347, 9.179, 19.942], [3.618, 6.609, 19.903], [-1.349, 7.101, 19.922], [1.948, 4.51, 20.066], [-4.587, 5.852, 21.635], [-1.36, 3.171, 21.614], [1.75, 7.603, 21.677], [4.984, 4.994, 21.654]]}}, {"contact_face": "(100)", "contact_strains_percent": [6.3, -6.0], "area_angstrom2": 67.7, "formula": "Bi36Ni18O64Zn64", "electron_barrier_eV": 0.2, "hole_barrier_eV": 2.3, "interface_energy_J_per_m2": 0.97, "rough_electron_barriers_at_the_semiconductors_upper_and_lower_faces_from_the_field_in_its_middle_eV": [0.5, -0.1], "k_mesh": [6, 2, 1], "largest_force_eV_per_angstrom": 0.057, "relaxation_settled": true, "thickest_mixed_layer_angstrom": 0.0, "contact_atoms": 54, "contact_atoms_over_3.6_angstrom_from_the_semiconductors": 42, "structure_from_the_learned_potential": {"lattice_angstrom": [[0.0, 5.226, 0.0], [-12.955, 0.0, 0.0], [-1.064, -2.588, 41.85]], "species": ["Bi", "Bi", "Bi", "Ni", "Ni", "Ni", "Ni", "Ni", "Ni", "Bi", "Bi", "Bi", "Bi", "Bi", "Bi", "O", "O", "Zn", "Zn", "O", "O", "Zn", "Zn", "O", "Zn", "O", "O", "O", "Zn", "Zn", "Zn", "O", "Zn", "O", "O", "Zn", "Zn", "O", "Zn", "O", "O", "O", "O", "Zn", "Zn", "Zn", "Zn", "Zn", "O", "Zn", "O", "Zn", "O", "Zn", "O", "Zn", "O", "Zn", "O", "Zn", "O", "Zn", "O", "Zn", "O", "Zn", "O", "Zn", "O", "Zn", "O", "Zn", "O", "Zn", "O", "Zn", "O", "Zn", "O", "Zn", "O", "Zn", "O", "Zn", "O", "Zn", "O", "Zn", "O", "Zn", "O", "Zn", "O", "Zn", "O", "Zn", "O", "Zn", "O", "Zn", "O", "Zn", "O", "Zn", "O", "Zn", "O", "Zn", "O", "Zn", "O", "Zn", "Zn", "Zn", "Zn", "O", "O", "O", "O", "Zn", "Zn", "Zn", "O", "O", "O", "O", "Zn", "O", "O", "O", "Zn", "Zn", "Zn", "Zn", "O", "Zn", "Zn", "Zn", "Zn", "O", "O", "O", "O", "Bi", "Bi", "Bi", "Bi", "Bi", "Bi", "Ni", "Ni", "Ni", "Ni", "Ni", "Ni", "Bi", "Bi", "Bi", "Bi", "Bi", "Bi", "Bi", "Bi", "Bi", "Bi", "Bi", "Bi", "Ni", "Ni", "Ni", "Ni", "Ni", "Ni", "Bi", "Bi", "Bi", "Bi", "Bi", "Bi", "Bi", "Bi", "Bi"], "cartesian_positions_angstrom": [[-7.566, 0.977, -15.59], [-11.891, 0.978, -15.589], [-3.252, 1.007, -15.59], [-3.258, 3.658, -14.611], [-7.575, 3.613, -14.526], [-11.893, 3.614, -14.53], [-1.099, 2.026, -14.224], [-5.41, 2.025, -14.219], [-9.733, 2.019, -14.136], [-9.737, 4.679, -13.139], [-1.126, 4.69, -13.152], [-5.386, 4.689, -13.15], [-3.255, 2.106, -12.472], [-7.597, 2.019, -12.419], [-11.871, 2.023, -12.42], [-8.073, 3.226, -10.274], [-11.366, 3.224, -10.27], [-8.091, 5.142, -10.211], [-11.352, 5.138, -10.204], [-4.842, 3.156, -10.204], [-1.641, 3.156, -10.201], [-4.86, 5.047, -10.098], [-1.627, 5.047, -10.097], [-9.72, 0.619, -9.401], [-9.719, 2.608, -9.386], [-6.483, 0.589, -9.348], [-12.96, 0.589, -9.346], [-3.244, 0.562, -9.321], [-6.454, 2.576, -9.32], [-0.029, 2.575, -9.319], [-3.242, 2.549, -9.284], [-9.716, 3.233, -7.516], [-9.718, 5.212, -7.472], [-6.488, 3.222, -7.462], [-12.946, 3.222, -7.461], [-6.489, 5.196, -7.426], [-12.948, 5.195, -7.424], [-3.24, 3.212, -7.426], [-3.241, 5.182, -7.4], [-8.113, 0.625, -6.554], [-11.323, 0.625, -6.554], [-1.612, 0.615, -6.54], [-4.87, 0.615, -6.54], [-11.318, 2.608, -6.536], [-8.115, 2.608, -6.536], [-4.872, 2.596, -6.516], [-1.608, 2.596, -6.516], [-4.859, 0.0, -4.647], [-4.86, 3.249, -4.669], [-1.619, 0.0, -4.647], [-1.617, 3.249, -4.669], [-11.334, 0.005, -4.658], [-11.333, 3.249, -4.683], [-8.099, 0.005, -4.658], [-8.099, 3.249, -4.684], [-6.478, 2.62, -3.74], [-6.478, 0.64, -3.74], [-3.239, 2.62, -3.74], [-3.239, 0.64, -3.74], [0.0, 2.62, -3.74], [0.0, 0.64, -3.74], [-9.716, 2.62, -3.74], [-9.716, 0.64, -3.74], [-3.239, 0.008, -1.87], [-3.239, 3.253, -1.87], [0.0, 0.008, -1.87], [0.0, 3.253, -1.87], [-9.716, 0.008, -1.87], [-9.716, 3.253, -1.87], [-6.478, 0.008, -1.87], [-6.478, 3.253, -1.87], [-4.858, 2.62, -0.935], [-4.858, 0.64, -0.935], [-1.619, 2.62, -0.935], [-1.619, 0.64, -0.935], [-11.336, 2.62, -0.935], [-11.336, 0.64, -0.935], [-8.097, 2.62, -0.935], [-8.097, 0.64, -0.935], [-1.619, 0.008, 0.935], [-1.619, 3.253, 0.935], [-11.336, 0.008, 0.935], [-11.336, 3.253, 0.935], [-8.097, 0.008, 0.935], [-8.097, 3.253, 0.935], [-4.858, 0.008, 0.935], [-4.858, 3.253, 0.935], [-3.239, 2.62, 1.87], [-3.239, 0.64, 1.87], [0.0, 2.62, 1.87], [0.0, 0.64, 1.87], [-9.716, 2.62, 1.87], [-9.716, 0.64, 1.87], [-6.478, 2.62, 1.87], [-6.478, 0.64, 1.87], [0.0, 0.008, 3.74], [0.0, 3.253, 3.74], [-9.716, 0.008, 3.74], [-9.716, 3.253, 3.74], [-6.478, 0.008, 3.74], [-6.478, 3.253, 3.74], [-3.239, 0.008, 3.74], [-3.239, 3.253, 3.74], [-1.616, 2.618, 4.662], [-1.619, 0.637, 4.676], [-11.338, 2.618, 4.663], [-11.336, 0.638, 4.676], [-8.099, 2.615, 4.65], [-8.097, 0.637, 4.668], [-4.856, 2.614, 4.65], [-4.858, 0.637, 4.668], [-8.106, 5.226, 6.531], [-4.85, 5.226, 6.531], [-1.607, 5.233, 6.544], [-11.348, 5.234, 6.544], [-4.847, 3.243, 6.531], [-8.107, 3.243, 6.531], [-11.349, 3.25, 6.544], [-1.603, 3.249, 6.543], [-6.477, 2.592, 7.388], [-3.222, 2.599, 7.42], [-9.731, 2.6, 7.423], [-6.478, 0.621, 7.448], [-3.236, 0.626, 7.465], [-9.719, 0.626, 7.466], [-0.0, 0.63, 7.496], [-12.953, 2.606, 7.473], [-6.477, 3.223, 9.303], [-3.236, 3.233, 9.327], [-9.718, 3.234, 9.329], [-6.479, 5.212, 9.334], [-3.245, 5.222, 9.354], [-9.712, 5.223, 9.355], [-0.002, 5.234, 9.393], [-12.955, 3.24, 9.381], [-4.855, 2.457, 10.028], [-8.098, 2.459, 10.032], [-1.625, 2.521, 10.196], [-11.328, 2.524, 10.2], [-4.868, 0.588, 10.229], [-8.09, 0.589, 10.232], [-1.634, 0.624, 10.252], [-11.325, 0.627, 10.251], [-2.137, 4.299, 12.504], [-10.862, 4.302, 12.505], [-6.506, 4.304, 12.539], [-4.309, 1.81, 13.216], [-8.696, 1.811, 13.216], [-0.021, 1.808, 13.255], [-0.026, 4.43, 14.266], [-4.323, 4.43, 14.273], [-8.688, 4.431, 14.274], [-6.504, 2.785, 14.716], [-2.18, 2.801, 14.765], [-10.829, 2.802, 14.767], [-6.505, 0.213, 15.642], [-2.183, 0.221, 15.706], [-10.825, 0.222, 15.711], [-4.353, 2.899, 16.48], [-8.655, 2.898, 16.482], [-0.028, 2.911, 16.508], [-4.327, 5.25, 18.943], [-8.652, 5.249, 18.946], [-0.012, 5.258, 18.948], [-6.488, 2.71, 19.765], [-10.805, 2.712, 19.771], [-2.171, 2.712, 19.767], [-6.494, 0.128, 20.748], [-10.81, 0.127, 20.747], [-2.176, 0.13, 20.746], [-4.335, 3.768, 21.169], [-8.65, 3.766, 21.174], [-0.017, 3.768, 21.173], [-4.335, 1.181, 22.154], [-8.653, 1.178, 22.158], [-0.012, 1.179, 22.16], [-6.491, 3.865, 22.966], [-10.811, 3.861, 22.964], [-2.176, 3.868, 22.966], [-6.497, 0.951, 25.439], [-10.793, 0.923, 25.49], [-2.139, 0.953, 25.437]]}, "structure_relaxed_in_r2scan": {"lattice_angstrom": [[0.0, 5.226, 0.0], [-12.955, 0.0, 0.0], [-1.072, -2.525, 41.886]], "species": ["Bi", "Bi", "Bi", "Ni", "Ni", "Ni", "Ni", "Ni", "Ni", "Bi", "Bi", "Bi", "Bi", "Bi", "Bi", "O", "O", "Zn", "Zn", "O", "O", "Zn", "Zn", "O", "Zn", "O", "O", "O", "Zn", "Zn", "Zn", "O", "Zn", "O", "O", "Zn", "Zn", "O", "Zn", "O", "O", "O", "O", "Zn", "Zn", "Zn", "Zn", "Zn", "O", "Zn", "O", "Zn", "O", "Zn", "O", "Zn", "O", "Zn", "O", "Zn", "O", "Zn", "O", "Zn", "O", "Zn", "O", "Zn", "O", "Zn", "O", "Zn", "O", "Zn", "O", "Zn", "O", "Zn", "O", "Zn", "O", "Zn", "O", "Zn", "O", "Zn", "O", "Zn", "O", "Zn", "O", "Zn", "O", "Zn", "O", "Zn", "O", "Zn", "O", "Zn", "O", "Zn", "O", "Zn", "O", "Zn", "O", "Zn", "O", "Zn", "O", "Zn", "Zn", "Zn", "Zn", "O", "O", "O", "O", "Zn", "Zn", "Zn", "O", "O", "O", "O", "Zn", "O", "O", "O", "Zn", "Zn", "Zn", "Zn", "O", "Zn", "Zn", "Zn", "Zn", "O", "O", "O", "O", "Bi", "Bi", "Bi", "Bi", "Bi", "Bi", "Ni", "Ni", "Ni", "Ni", "Ni", "Ni", "Bi", "Bi", "Bi", "Bi", "Bi", "Bi", "Bi", "Bi", "Bi", "Bi", "Bi", "Bi", "Ni", "Ni", "Ni", "Ni", "Ni", "Ni", "Bi", "Bi", "Bi", "Bi", "Bi", "Bi", "Bi", "Bi", "Bi"], "cartesian_positions_angstrom": [[-7.58, 0.98, -15.6], [-11.886, 0.98, -15.599], [-3.257, 1.006, -15.589], [-3.256, 3.631, -14.653], [-7.563, 3.589, -14.595], [-11.904, 3.588, -14.595], [-1.1, 2.056, -14.213], [-5.411, 2.058, -14.213], [-9.733, 2.072, -14.138], [-9.733, 4.707, -13.195], [-1.129, 4.71, -13.206], [-5.382, 4.711, -13.207], [-3.257, 2.134, -12.484], [-7.615, 2.055, -12.428], [-11.849, 2.055, -12.428], [-8.072, 3.238, -10.266], [-11.369, 3.236, -10.266], [-8.09, 5.163, -10.262], [-11.351, 5.161, -10.259], [-4.837, 3.166, -10.182], [-1.646, 3.166, -10.179], [-4.86, 5.057, -10.112], [-1.625, 5.056, -10.109], [-9.72, 0.618, -9.401], [-9.72, 2.61, -9.406], [-6.482, 0.593, -9.345], [-12.958, 0.592, -9.343], [-3.243, 0.569, -9.317], [-6.46, 2.582, -9.329], [-0.024, 2.582, -9.326], [-3.242, 2.557, -9.268], [-9.718, 3.231, -7.513], [-9.718, 5.209, -7.498], [-6.49, 3.223, -7.452], [-12.946, 3.223, -7.45], [-6.493, 5.197, -7.447], [-12.944, 5.196, -7.445], [-3.241, 3.217, -7.402], [-3.241, 5.186, -7.414], [-8.115, 0.622, -6.55], [-11.321, 0.622, -6.55], [-1.61, 0.614, -6.535], [-4.872, 0.615, -6.535], [-11.316, 2.605, -6.543], [-8.119, 2.605, -6.544], [-4.877, 2.595, -6.518], [-1.604, 2.595, -6.517], [-4.86, -0.001, -4.656], [-4.861, 3.248, -4.659], [-1.618, -0.002, -4.656], [-1.617, 3.248, -4.658], [-11.334, 0.003, -4.669], [-11.333, 3.247, -4.677], [-8.099, 0.003, -4.669], [-8.1, 3.247, -4.677], [-6.478, 2.62, -3.74], [-6.478, 0.64, -3.74], [-3.239, 2.62, -3.74], [-3.239, 0.64, -3.74], [0.0, 2.62, -3.74], [0.0, 0.64, -3.74], [-9.716, 2.62, -3.74], [-9.716, 0.64, -3.74], [-3.239, 0.008, -1.87], [-3.239, 3.253, -1.87], [0.0, 0.008, -1.87], [0.0, 3.253, -1.87], [-9.716, 0.008, -1.87], [-9.716, 3.253, -1.87], [-6.478, 0.008, -1.87], [-6.478, 3.253, -1.87], [-4.858, 2.62, -0.935], [-4.858, 0.64, -0.935], [-1.619, 2.62, -0.935], [-1.619, 0.64, -0.935], [-11.336, 2.62, -0.935], [-11.336, 0.64, -0.935], [-8.097, 2.62, -0.935], [-8.097, 0.64, -0.935], [-1.619, 0.008, 0.935], [-1.619, 3.253, 0.935], [-11.336, 0.008, 0.935], [-11.336, 3.253, 0.935], [-8.097, 0.008, 0.935], [-8.097, 3.253, 0.935], [-4.858, 0.008, 0.935], [-4.858, 3.253, 0.935], [-3.239, 2.62, 1.87], [-3.239, 0.64, 1.87], [0.0, 2.62, 1.87], [0.0, 0.64, 1.87], [-9.716, 2.62, 1.87], [-9.716, 0.64, 1.87], [-6.478, 2.62, 1.87], [-6.478, 0.64, 1.87], [0.0, 0.008, 3.74], [0.0, 3.253, 3.74], [-9.716, 0.008, 3.74], [-9.716, 3.253, 3.74], [-6.478, 0.008, 3.74], [-6.478, 3.253, 3.74], [-3.239, 0.008, 3.74], [-3.239, 3.253, 3.74], [-1.617, 2.614, 4.669], [-1.618, 0.635, 4.666], [-11.338, 2.614, 4.669], [-11.336, 0.635, 4.667], [-8.099, 2.611, 4.658], [-8.098, 0.636, 4.657], [-4.856, 2.611, 4.658], [-4.858, 0.636, 4.657], [-8.108, 5.222, 6.532], [-4.847, 5.222, 6.531], [-1.606, 5.225, 6.546], [-11.348, 5.224, 6.546], [-4.847, 3.24, 6.524], [-8.108, 3.24, 6.524], [-11.349, 3.242, 6.535], [-1.604, 3.242, 6.535], [-6.478, 2.59, 7.398], [-3.222, 2.592, 7.432], [-9.731, 2.592, 7.434], [-6.478, 0.622, 7.424], [-3.233, 0.622, 7.448], [-9.722, 0.622, 7.45], [0.0, 0.622, 7.482], [-12.954, 2.594, 7.479], [-6.478, 3.226, 9.292], [-3.235, 3.227, 9.318], [-9.719, 3.226, 9.321], [-6.477, 5.216, 9.324], [-3.24, 5.218, 9.355], [-9.717, 5.217, 9.356], [-0.0, 5.218, 9.399], [-12.955, 3.226, 9.364], [-4.858, 2.466, 10.044], [-8.097, 2.465, 10.049], [-1.624, 2.51, 10.2], [-11.331, 2.511, 10.203], [-4.867, 0.594, 10.197], [-8.089, 0.591, 10.196], [-1.63, 0.614, 10.239], [-11.326, 0.615, 10.24], [-2.139, 4.25, 12.528], [-10.858, 4.25, 12.528], [-6.503, 4.249, 12.567], [-4.322, 1.811, 13.268], [-8.682, 1.811, 13.27], [-0.023, 1.812, 13.286], [-0.021, 4.39, 14.288], [-4.325, 4.393, 14.3], [-8.677, 4.393, 14.301], [-6.501, 2.811, 14.778], [-2.181, 2.818, 14.811], [-10.82, 2.819, 14.814], [-6.501, 0.218, 15.655], [-2.17, 0.217, 15.692], [-10.832, 0.217, 15.696], [-4.348, 2.925, 16.525], [-8.653, 2.924, 16.526], [-0.024, 2.934, 16.54], [-4.325, 5.257, 18.94], [-8.658, 5.254, 18.944], [-0.014, 5.262, 18.95], [-6.491, 2.73, 19.81], [-10.81, 2.731, 19.82], [-2.175, 2.731, 19.813], [-6.49, 0.117, 20.733], [-10.811, 0.115, 20.743], [-2.172, 0.116, 20.742], [-4.333, 3.823, 21.191], [-8.649, 3.825, 21.2], [-0.015, 3.825, 21.2], [-4.331, 1.2, 22.141], [-8.653, 1.201, 22.145], [-0.012, 1.2, 22.156], [-6.492, 3.915, 22.994], [-10.809, 3.905, 22.992], [-2.171, 3.913, 22.996], [-6.514, 0.993, 25.444], [-10.804, 0.977, 25.498], [-2.144, 0.991, 25.447]]}}, {"contact_face": "(100)", "contact_strains_percent": [6.4, -6.0], "area_angstrom2": 67.7, "formula": "Bi36Ni19O64Zn64", "electron_barrier_eV": 0.11, "hole_barrier_eV": 2.39, "interface_energy_J_per_m2": 1.11, "rough_electron_barriers_at_the_semiconductors_upper_and_lower_faces_from_the_field_in_its_middle_eV": [0.17, 0.05], "k_mesh": [4, 4, 1], "largest_force_eV_per_angstrom": 0.082, "relaxation_settled": true, "thickest_mixed_layer_angstrom": 0.0, "contact_atoms": 55, "contact_atoms_over_3.6_angstrom_from_the_semiconductors": 44, "structure_from_the_learned_potential": {"lattice_angstrom": [[6.478, 0.0, 0.0], [0.0, 10.451, 0.0], [0.25, -4.852, 42.426]], "species": ["Bi", "Bi", "Bi", "Ni", "Ni", "Ni", "Ni", "Ni", "Ni", "Bi", "Bi", "Bi", "Bi", "Bi", "Bi", "O", "O", "O", "Zn", "O", "Zn", "Zn", "Zn", "Zn", "Zn", "O", "O", "Zn", "Zn", "O", "O", "O", "O", "O", "O", "Zn", "Zn", "Zn", "Zn", "O", "O", "O", "O", "Zn", "Zn", "Zn", "Zn", "Zn", "O", "Zn", "O", "Zn", "O", "Zn", "O", "Zn", "O", "Zn", "O", "Zn", "O", "Zn", "O", "Zn", "O", "Zn", "O", "Zn", "O", "Zn", "O", "Zn", "O", "Zn", "O", "Zn", "O", "Zn", "O", "Zn", "O", "Zn", "O", "Zn", "O", "Zn", "O", "Zn", "O", "Zn", "O", "Zn", "O", "Zn", "O", "Zn", "O", "Zn", "O", "Zn", "O", "Zn", "O", "Zn", "O", "Zn", "O", "Zn", "O", "Zn", "O", "Zn", "Zn", "Zn", "Zn", "O", "O", "O", "O", "Zn", "Zn", "Zn", "O", "Zn", "O", "O", "O", "O", "Zn", "O", "O", "O", "Zn", "Zn", "Zn", "Zn", "Zn", "Zn", "O", "Zn", "O", "O", "O", "Bi", "Bi", "Bi", "Bi", "Bi", "Bi", "Ni", "Ni", "Ni", "Ni", "Ni", "Ni", "Ni", "Bi", "Bi", "Bi", "Bi", "Bi", "Bi", "Bi", "Bi", "Bi", "Bi", "Bi", "Bi", "Ni", "Ni", "Ni", "Ni", "Ni", "Ni", "Bi", "Bi", "Bi", "Bi", "Bi", "Bi", "Bi", "Bi", "Bi"], "cartesian_positions_angstrom": [[2.103, 3.571, -15.81], [-0.101, 7.038, -15.729], [4.186, 0.007, -15.647], [4.394, 5.201, -14.869], [0.104, 1.772, -14.74], [2.158, 8.66, -14.69], [1.93, 5.911, -14.462], [4.044, 2.446, -14.414], [6.214, 9.417, -14.318], [-0.083, 4.165, -13.376], [4.08, 7.488, -13.277], [1.897, 0.514, -13.206], [5.218, 0.863, -12.672], [3.183, 4.26, -12.67], [0.829, 7.645, -12.565], [1.613, 8.458, -10.281], [4.864, 8.407, -10.256], [4.853, 3.196, -10.241], [1.623, 10.383, -10.212], [1.619, 3.174, -10.227], [4.861, 10.276, -10.037], [4.842, 5.063, -10.01], [1.604, 5.02, -9.94], [3.24, 7.829, -9.396], [6.468, 2.563, -9.386], [3.23, 0.585, -9.341], [6.465, 5.848, -9.33], [6.468, 7.834, -9.344], [3.245, 2.564, -9.362], [0.02, 0.582, -9.324], [3.223, 5.848, -9.308], [3.233, 8.446, -7.493], [6.474, 3.224, -7.485], [0.004, 8.451, -7.467], [3.24, 3.227, -7.474], [3.229, 10.417, -7.425], [0.012, 10.425, -7.414], [6.469, 5.191, -7.398], [3.238, 5.196, -7.39], [4.856, 0.617, -6.545], [1.612, 5.848, -6.53], [4.856, 5.857, -6.527], [1.624, 0.627, -6.528], [4.851, 7.842, -6.541], [1.617, 2.609, -6.542], [1.625, 7.833, -6.535], [4.86, 2.6, -6.54], [4.858, 0.001, -4.654], [4.857, 8.473, -4.679], [4.858, 5.222, -4.643], [4.859, 3.245, -4.679], [1.62, -0.001, -4.647], [1.62, 8.472, -4.676], [1.619, 5.222, -4.643], [1.619, 3.246, -4.679], [3.239, 7.846, -3.74], [3.239, 5.866, -3.74], [3.239, 2.62, -3.74], [3.239, 0.64, -3.74], [6.478, 7.846, -3.74], [6.478, 5.866, -3.74], [6.478, 2.62, -3.74], [6.478, 0.64, -3.74], [6.478, 0.008, -1.87], [6.478, 8.479, -1.87], [6.478, 5.233, -1.87], [6.478, 3.253, -1.87], [3.239, 0.008, -1.87], [3.239, 8.479, -1.87], [3.239, 5.233, -1.87], [3.239, 3.253, -1.87], [4.858, 7.846, -0.935], [4.858, 5.866, -0.935], [4.858, 2.62, -0.935], [4.858, 0.64, -0.935], [1.619, 7.846, -0.935], [1.619, 5.866, -0.935], [1.619, 2.62, -0.935], [1.619, 0.64, -0.935], [1.619, 0.008, 0.935], [1.619, 8.479, 0.935], [1.619, 5.233, 0.935], [1.619, 3.253, 0.935], [4.858, 0.008, 0.935], [4.858, 8.479, 0.935], [4.858, 5.233, 0.935], [4.858, 3.253, 0.935], [6.478, 7.846, 1.87], [6.478, 5.866, 1.87], [6.478, 2.62, 1.87], [6.478, 0.64, 1.87], [3.239, 7.846, 1.87], [3.239, 5.866, 1.87], [3.239, 2.62, 1.87], [3.239, 0.64, 1.87], [3.239, 0.008, 3.74], [3.239, 8.479, 3.74], [3.239, 5.233, 3.74], [3.239, 3.253, 3.74], [6.478, 0.008, 3.74], [6.478, 8.479, 3.74], [6.478, 5.233, 3.74], [6.478, 3.253, 3.74], [1.62, 7.84, 4.659], [1.621, 5.86, 4.676], [1.621, 2.614, 4.654], [1.619, 0.635, 4.68], [4.858, 7.841, 4.653], [4.857, 5.864, 4.67], [4.857, 2.611, 4.637], [4.858, 0.634, 4.675], [4.85, 10.448, 6.537], [4.854, 5.24, 6.537], [1.628, 5.229, 6.544], [1.616, 10.452, 6.547], [4.858, 3.255, 6.507], [4.852, 8.47, 6.535], [1.623, 8.47, 6.542], [1.629, 3.239, 6.539], [6.462, 2.583, 7.376], [3.266, 2.6, 7.409], [6.473, 7.831, 7.426], [0.002, 5.86, 7.454], [3.242, 7.813, 7.434], [6.467, 0.615, 7.48], [3.238, 0.628, 7.479], [3.242, 5.842, 7.49], [6.454, 3.248, 9.274], [0.006, 5.242, 9.341], [6.461, 8.454, 9.338], [3.285, 3.241, 9.332], [3.247, 8.455, 9.342], [3.259, 10.433, 9.368], [6.42, 10.432, 9.384], [3.247, 5.23, 9.409], [1.619, 2.487, 9.839], [1.617, 7.695, 10.067], [4.856, 7.717, 10.153], [1.599, 0.623, 10.194], [4.885, 2.508, 10.171], [1.613, 5.818, 10.248], [4.876, 5.824, 10.258], [4.835, 0.623, 10.278], [5.965, 4.345, 12.54], [2.154, 1.224, 12.703], [1.546, 8.516, 12.825], [4.72, 8.034, 13.061], [2.792, 4.681, 13.26], [5.354, 1.237, 13.334], [4.957, 5.884, 14.408], [3.26, 9.834, 14.445], [0.899, 2.921, 14.47], [2.684, 6.956, 14.681], [0.824, 10.522, 14.791], [4.815, 3.418, 14.879], [0.208, 7.727, 14.83], [0.623, 5.287, 15.804], [2.89, 1.778, 15.862], [5.213, 9.36, 16.183], [1.957, 8.711, 16.548], [3.832, 5.333, 16.67], [6.192, 1.938, 16.659], [3.56, 10.328, 19.369], [5.714, 6.812, 19.261], [1.434, 3.343, 19.338], [0.35, 0.046, 20.137], [2.501, 7.021, 20.106], [4.689, 3.533, 20.12], [2.607, 1.682, 21.152], [4.75, 8.62, 21.11], [0.445, 5.162, 21.098], [2.302, 9.367, 21.547], [4.485, 5.909, 21.494], [0.164, 2.416, 21.535], [4.574, 0.548, 22.503], [0.263, 7.532, 22.481], [2.425, 4.075, 22.487], [1.355, 0.746, 23.342], [3.513, 7.687, 23.329], [5.68, 4.246, 23.324], [3.398, 2.075, 25.835], [5.59, 8.933, 25.83], [1.189, 5.49, 25.883]]}, "structure_relaxed_in_r2scan": {"lattice_angstrom": [[6.478, 0.0, 0.0], [0.0, 10.451, 0.0], [0.216, -4.796, 42.481]], "species": ["Bi", "Bi", "Bi", "Ni", "Ni", "Ni", "Ni", "Ni", "Ni", "Bi", "Bi", "Bi", "Bi", "Bi", "Bi", "O", "O", "O", "Zn", "O", "Zn", "Zn", "Zn", "Zn", "Zn", "O", "O", "Zn", "Zn", "O", "O", "O", "O", "O", "O", "Zn", "Zn", "Zn", "Zn", "O", "O", "O", "O", "Zn", "Zn", "Zn", "Zn", "Zn", "O", "Zn", "O", "Zn", "O", "Zn", "O", "Zn", "O", "Zn", "O", "Zn", "O", "Zn", "O", "Zn", "O", "Zn", "O", "Zn", "O", "Zn", "O", "Zn", "O", "Zn", "O", "Zn", "O", "Zn", "O", "Zn", "O", "Zn", "O", "Zn", "O", "Zn", "O", "Zn", "O", "Zn", "O", "Zn", "O", "Zn", "O", "Zn", "O", "Zn", "O", "Zn", "O", "Zn", "O", "Zn", "O", "Zn", "O", "Zn", "O", "Zn", "O", "Zn", "Zn", "Zn", "Zn", "O", "O", "O", "O", "Zn", "Zn", "Zn", "O", "Zn", "O", "O", "O", "O", "Zn", "O", "O", "O", "Zn", "Zn", "Zn", "Zn", "Zn", "Zn", "O", "Zn", "O", "O", "O", "Bi", "Bi", "Bi", "Bi", "Bi", "Bi", "Ni", "Ni", "Ni", "Ni", "Ni", "Ni", "Ni", "Bi", "Bi", "Bi", "Bi", "Bi", "Bi", "Bi", "Bi", "Bi", "Bi", "Bi", "Bi", "Ni", "Ni", "Ni", "Ni", "Ni", "Ni", "Bi", "Bi", "Bi", "Bi", "Bi", "Bi", "Bi", "Bi", "Bi"], "cartesian_positions_angstrom": [[2.076, 3.567, -15.907], [-0.065, 7.052, -15.826], [4.168, -0.04, -15.77], [4.397, 5.228, -14.894], [0.158, 1.841, -14.729], [2.207, 8.699, -14.716], [1.947, 5.934, -14.486], [3.968, 2.394, -14.436], [6.221, 9.415, -14.346], [-0.037, 4.241, -13.372], [4.165, 7.568, -13.241], [1.985, 0.616, -13.179], [5.292, 0.867, -12.71], [3.238, 4.313, -12.702], [0.922, 7.698, -12.614], [1.584, 8.473, -10.28], [4.841, 8.429, -10.256], [4.856, 3.206, -10.208], [1.607, 10.396, -10.202], [1.615, 3.196, -10.217], [4.857, 10.308, -10.071], [4.828, 5.085, -10.074], [1.605, 5.048, -9.958], [3.217, 7.846, -9.4], [6.47, 2.574, -9.382], [3.222, 0.592, -9.336], [6.451, 5.855, -9.341], [6.444, 7.846, -9.349], [3.239, 2.576, -9.371], [0.009, 0.593, -9.305], [3.221, 5.866, -9.304], [3.222, 8.454, -7.486], [6.474, 3.233, -7.468], [-0.006, 8.453, -7.461], [3.235, 3.232, -7.463], [3.225, 10.425, -7.434], [0.007, 10.428, -7.416], [6.459, 5.197, -7.42], [3.237, 5.199, -7.406], [4.85, 0.62, -6.539], [1.606, 5.85, -6.535], [4.852, 5.86, -6.526], [1.62, 0.63, -6.523], [4.84, 7.843, -6.544], [1.614, 2.612, -6.541], [1.616, 7.831, -6.539], [4.856, 2.604, -6.545], [4.857, 0.002, -4.659], [4.857, 8.474, -4.675], [4.859, 5.222, -4.651], [4.858, 3.246, -4.674], [1.62, -0.001, -4.652], [1.619, 8.472, -4.673], [1.618, 5.224, -4.654], [1.619, 3.248, -4.67], [3.239, 7.846, -3.74], [3.239, 5.866, -3.74], [3.239, 2.62, -3.74], [3.239, 0.64, -3.74], [6.478, 7.846, -3.74], [6.478, 5.866, -3.74], [6.478, 2.62, -3.74], [6.478, 0.64, -3.74], [6.478, 0.008, -1.87], [6.478, 8.479, -1.87], [6.478, 5.233, -1.87], [6.478, 3.253, -1.87], [3.239, 0.008, -1.87], [3.239, 8.479, -1.87], [3.239, 5.233, -1.87], [3.239, 3.253, -1.87], [4.858, 7.846, -0.935], [4.858, 5.866, -0.935], [4.858, 2.62, -0.935], [4.858, 0.64, -0.935], [1.619, 7.846, -0.935], [1.619, 5.866, -0.935], [1.619, 2.62, -0.935], [1.619, 0.64, -0.935], [1.619, 0.008, 0.935], [1.619, 8.479, 0.935], [1.619, 5.233, 0.935], [1.619, 3.253, 0.935], [4.858, 0.008, 0.935], [4.858, 8.479, 0.935], [4.858, 5.233, 0.935], [4.858, 3.253, 0.935], [6.478, 7.846, 1.87], [6.478, 5.866, 1.87], [6.478, 2.62, 1.87], [6.478, 0.64, 1.87], [3.239, 7.846, 1.87], [3.239, 5.866, 1.87], [3.239, 2.62, 1.87], [3.239, 0.64, 1.87], [3.239, 0.008, 3.74], [3.239, 8.479, 3.74], [3.239, 5.233, 3.74], [3.239, 3.253, 3.74], [6.478, 0.008, 3.74], [6.478, 8.479, 3.74], [6.478, 5.233, 3.74], [6.478, 3.253, 3.74], [1.62, 7.843, 4.662], [1.621, 5.864, 4.667], [1.622, 2.616, 4.66], [1.62, 0.638, 4.678], [4.858, 7.844, 4.657], [4.858, 5.868, 4.66], [4.857, 2.61, 4.641], [4.858, 0.635, 4.675], [4.864, 10.46, 6.55], [4.865, 5.25, 6.535], [1.639, 5.235, 6.54], [1.632, 10.465, 6.557], [4.869, 3.266, 6.501], [4.863, 8.482, 6.527], [1.632, 8.484, 6.533], [1.642, 3.247, 6.538], [6.47, 2.595, 7.383], [3.282, 2.612, 7.42], [6.484, 7.847, 7.426], [0.014, 5.878, 7.433], [3.249, 7.83, 7.431], [6.484, 0.629, 7.484], [3.25, 0.643, 7.486], [3.252, 5.861, 7.468], [6.478, 3.268, 9.262], [0.03, 5.262, 9.33], [6.484, 8.49, 9.324], [3.311, 3.26, 9.33], [3.259, 8.494, 9.321], [3.29, 10.471, 9.398], [6.454, 10.466, 9.407], [3.269, 5.252, 9.397], [1.641, 2.524, 9.854], [1.636, 7.722, 10.064], [4.869, 7.746, 10.113], [1.631, 0.664, 10.225], [4.913, 2.571, 10.226], [1.636, 5.842, 10.224], [4.9, 5.864, 10.215], [4.871, 0.669, 10.292], [5.906, 4.26, 12.57], [2.011, 1.128, 12.778], [1.56, 8.354, 12.85], [4.733, 7.977, 13.048], [2.772, 4.654, 13.314], [5.234, 1.139, 13.318], [4.973, 5.825, 14.424], [3.202, 9.78, 14.476], [0.864, 2.916, 14.532], [2.706, 6.958, 14.767], [0.748, 10.482, 14.885], [4.799, 3.368, 14.902], [0.187, 7.686, 14.864], [0.666, 5.272, 15.91], [2.854, 1.749, 15.951], [5.116, 9.234, 16.248], [1.876, 8.738, 16.594], [3.896, 5.329, 16.701], [6.151, 1.876, 16.658], [3.567, 10.336, 19.386], [5.696, 6.829, 19.285], [1.394, 3.356, 19.325], [0.354, 0.068, 20.096], [2.489, 7.013, 20.066], [4.669, 3.525, 20.079], [2.594, 1.693, 21.149], [4.73, 8.613, 21.116], [0.441, 5.159, 21.101], [2.306, 9.394, 21.533], [4.494, 5.918, 21.49], [0.176, 2.452, 21.532], [4.567, 0.565, 22.557], [0.256, 7.538, 22.534], [2.422, 4.072, 22.546], [1.36, 0.748, 23.314], [3.505, 7.708, 23.302], [5.691, 4.265, 23.304], [3.378, 2.141, 25.9], [5.502, 8.977, 25.932], [1.138, 5.553, 25.965]]}}], "notes_on_the_results": {"notes": ["at electron barriers under 0.37 eV the Fermi level is inside r²SCAN's own conduction band, whose electrons may hold the barrier up"]}, "run_times": ["structure search with the learned potential PET-MAD, 3 runs (168 to 183 atoms): 640 to 848 s each on 16 vCPUs (AMD EPYC).", "r²SCAN relaxation in our DFT code, 3 runs (168 to 183 atoms): 242 to 710 s each on 16 vCPUs (Intel Xeon).", "r²SCAN single point in our DFT code (168 atoms): 2,709 s on 16 vCPUs (Intel Xeon).", "r²SCAN single point in our DFT code (182 atoms): 461 s on 16 vCPUs (Intel Xeon).", "r²SCAN single point in our DFT code (183 atoms): 260 s on 60 vCPUs (Intel Xeon)."]}